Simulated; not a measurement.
{"formula": "MoFeNiPt", "space_group": "I-4m2", "property": "magnetocrystalline anisotropy and orbital moments", "method": {"name": "r²SCAN with spin–orbit coupling, in the projected form, by second variation, summed by tetrahedra", "program": "dft", "known_error": "On 20 ferromagnetic metals in our tests, given their measured structures and orders, it had the measured easy direction for 16 and the anisotropy constant within a factor of two for 10, but another order can reverse its sign. r²SCAN has no unique form for spins that can tilt. On 60 random magnets with small cells, in the DFT code but with smearing, older PAW data and coarser k-meshes, the spin–orbit part in its multicollinear form, which we trust less, differed from the projected form's by a median of 21%, and had the other sign for 6. In the projected form, second variation came within 10% of self-consistent runs for 56 of the 58 of those that had both."}, "notes": ["The anisotropy field is 2K/M, the magnetic hardness is √(K/μ₀M²), and the bound on the energy product is for a coercivity as large as that field.", "With so heavy an element, second variation can be a third off a self-consistent result.", "The anisotropy is for 0 K, and includes the dipolar energy. We haven't tested the orbital moments against measurements.", "The remaining notes are on the crystal's structure and ground state.", "r²SCAN puts the magnetic metals Cr, Fe and Co too low in energy beside many of their compounds, so one that has been made can seem unstable, most of all where that element is among its competing phases.", "r²SCAN can give a metal moments that are too large, or that the real one lacks, and can choose the wrong order."], "values": {"anisotropy_constant_MJ_per_m3": 0.28, "anisotropy_energy_meV_per_magnetic_atom": 0.093, "easy_axis": "c", "direction_is_clear_of_the_k_point_error": true, "anisotropy_field_T": 1.3, "magnetic_hardness_parameter": 1.1, "bound_on_the_energy_product_kJ_per_m3": 58, "spin_magnetisation_T": 0.54, "orbital_moments_μB": {"spins along c": {"Mo": 0.011, "Fe": 0.064, "Ni": -0.003, "Pt": 0.026}, "spins along [110]": {"Mo": -0.002, "Fe": 0.063, "Ni": 0.002, "Pt": 0.006}}}, "structure": {"cell": {"a": 3.675, "c": 7.841}, "sites": [["Mo", "2a", 0, 0, 0], ["Fe", "2b", 0, 0, 0.5], ["Ni", "2c", 0, 0.5, 0.25], ["Pt", "2d", 0, 0.5, 0.75]], "relaxed_in": "r²SCAN", "starting_structure": "a calculated one from the Alexandria database"}, "ground_state": {"method": "r²SCAN", "program": "dft", "energy_above_hull_meV_per_atom": 110, "magnetic_order": "ferromagnetic"}, "notes_on_the_results": {"notes": ["Spin–orbit coupling is added to the collinear state by second variation. In r²SCAN the spin moments within atomic spheres are Mo −0.46, Fe 2.83, Ni 0.30 μB. The magnetic atoms are taken to be those of Fe.", "The easy axis is c. Spins at right angles to it, along [110], cost 0.093 meV per magnetic atom more, so K = 0.281 MJ/m³, to within about 0.104 from the k-points and how they are summed. Within the plane, [110] is easier than a by 0.036 meV per magnetic atom.", "In meV per magnetic atom, the energy along [110] less that along c is made of +0.122 from spin–orbit coupling in second variation with smearing, −0.044 from removing the smearing and +0.014 from the dipolar fields between the atoms (without a sample's shape). Half the change in each element's spin–orbit energy is Mo +0.229, Fe +0.014, Ni −0.092, Pt −0.020. That splits what two elements cause together equally between them, and would add up to the first part if second order were exact.", "Orbital moments are means over a site's atoms, projected on orthogonalised (Löwdin) atomic orbitals, in second variation, and positive where parallel to the atom's spin.", "The dipolar part is summed over the spin density of the run without spin–orbit coupling. It leaves out each atom's field on itself, taking an atom to be all the points that lie nearest to it. With touching spheres as the atoms, it would be +0.015 meV per magnetic atom, in place of +0.014.", "In its projected form, r²SCAN sees the spin density only along the direction that is being tested, so a tilt of the spins away from that direction has no exchange field.", "The finest k-mesh has 23,328 points. The directions' energies are summed on it by tetrahedra, which have no smearing but converge more slowly with the k-mesh. The density, the spin and orbital moments and the elements' shares have a Gaussian smearing of 0.1 eV. The PAW data and the cutoff, of 627 eV, are the defaults of the DFT code."]}, "run_times": {"this_property": ["r²SCAN single point (4 atoms, 864 k-points, spin-polarised): 30 s on 4 vCPUs (Intel Xeon).", "NumPy and SciPy, dipolar sum over the spin density: 2 s on 4 vCPUs (Intel Xeon).", "r²SCAN single point with force-theorem magnetic anisotropy, continued from the converged state, 2 runs (4 atoms, 864 k-points, spin-polarised): 3.0 min (6,912-point k-mesh for the non-self-consistent bands) and 7.2 min (23,328-point k-mesh for the non-self-consistent bands) on 4 vCPUs (Intel Xeon).", "Together these used 43 vCPU-minutes."]}}